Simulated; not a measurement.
{"formula": "Ba3In2O6", "space_group": "I4/mmm", "property": "barrier to an ion's migration", "of": {"ion": "O", "charge": -2, "mechanism": "vacancy", "path": "the easiest that leads in all three directions"}, "method": {"name": "r²SCAN in a supercell, on paths from nudged elastic bands in the learned potential PET-MAD", "program": "The DFT code, with UPET 0.3.1 and ASE 3.30 for the paths", "known_error": "For doubly charged ions in crystals without moments we have compared only four barriers with measurements, which plain r²SCAN missed by 0.1 to 0.3 eV, three of them too low."}, "notes": ["The barrier is the least energy, above the lowest form of one isolated vacancy, at which the hops that were found join into one network in three directions. The energy to make the vacancy, its binding to other defects, and zero-point motion are left out.", "The supercell has 99 atoms and repeats every 12.6 Å, with the crystal's lattice held. The vacancy is made by removing O²⁻, against a uniform background charge, so no polaron goes with it.", "The potential's own values and the size corrections come from structures that the learned potential PET-MAD relaxed and DFT didn't. The potential was trained on r²SCAN, and has no notion of charge.", "Each energy has its own size correction, for the strain between the defect and its periodic copies, which the potential finds in a cell of 198 atoms.", "An element's sites are numbered in the order in which the structure lists them.", "Fixed settings of the search for hops, unless a run says otherwise: BFGS relaxes the defect's forms to 0.015 eV/Å or for 150 steps, whichever comes first. A band starts with 5 to 9 images between its ends, and has springs of 1 eV/Å² and the improved tangent. FIRE moves it to 0.3 eV/Å or for 25 steps, and then, with its top image climbing and looser limits for the others, to 0.04 eV/Å or for 80 steps. A band that passes a resting place is split there. A top image that hasn't settled is then moved on its own, by BFGS. A hop is given up if its ends relax to other places, if over 0.12 eV/Å is left on its top image, or if an atom jumps over 2.2 Å between images. In a larger cell BFGS relaxes each form and saddle to 0.01 eV/Å or for 110 steps, with a saddle kept from moving along its band. Any band still running 120 minutes into the search is stopped, and so is any relaxation at 180 minutes.", "Fixed settings of DFT's correction of a hop: it takes up to 10 quasi-Newton steps, which start from the potential's force constants and move no atom over 0.2 Å. They end once the next is predicted to change the energy by under 0.02 eV, or 0.06 after the last that is allowed, and that change is added. A saddle whose first forces reach 0.15 eV/Å (rms) is also tested by a step off it, if any step is left.", "The remaining notes are on the crystal's structure and ground state.", "The gap of an oxide of Zn, Cd, In or tetravalent Sn in r²SCAN is often half the real one."], "caution": "Some of these results are doubtful; see the notes after them.", "values": {"barrier_in_all_three_directions_eV": 2.68, "hops_calculated_in_DFT": [{"between": "O1 and O1", "length_Å": 3.72, "saddle_above_the_lowest_form_eV": 2.68}], "energy_above_the_lowest_form_eV": {"O2": 0.0, "the split form on O2/O2": 0.05}, "neighbours_of_the_moving_ion": {"at_the_limiting_saddle": "2 Ba at 2.41 Å, 2 more Ba at 2.85 Å and 4 O at 3.16 to 3.60 Å", "nearest_other_atom_there": "In at 3.72 Å", "nearest_Ba_there_had_they_not_moved": "2.23 Å", "nearest_Ba_when_it_is_on_its_lattice_site": "5 at 2.57 to 2.99 Å"}, "size_correction_in_the_barrier_eV": 0.09, "by_the_learned_potential_alone": {"barrier_in_all_three_directions_eV": 2.38, "energies_along_the_limiting_hop_without_size_correction_eV": [0.5, 0.69, 1.53, 2.16, 2.28, 2.12, 1.45, 0.67, 0.5], "limiting_hop_bows_by_Å": 0.9}}, "structure": {"cell": {"a": 4.203, "c": 21.652}, "sites": [["Ba", "2a", 0, 0, 0], ["Ba", "4e", 0, 0, 0.1831], ["In", "4e", 0, 0, 0.3977], ["O", "4e", 0, 0, 0.3016], ["O", "8g", 0, 0.5, 0.084]], "relaxed_in": "r²SCAN", "starting_structure": "a measured one from the Crystallography Open Database"}, "ground_state": {"method": "r²SCAN", "program": "dft", "energy_above_hull_meV_per_atom": 0, "magnetic_order": "none"}, "notes_on_the_results": {"notes": ["As the potential relaxes it, without DFT, the vacancy is lowest at O2. It is 0.19 eV higher when split, with one O between two empty sites, O2 and O2, that lie 3.64 Å apart (that O has 2 In at 2.16 Å and 2 Ba at 2.63 Å); and 0.52 eV higher at O1.", "The path also needs 2 other kinds of hop, with lower saddles, which this calculation left to the potential.", "On the potential's vacancy and saddle, r²SCAN found forces of 0.13 eV/Å (rms). Relaxing them in r²SCAN moved atoms by up to 0.07 Å. That took 2 steps for the vacancy and 1 step for the saddle.", "The easiest path, which crosses the crystal in the ab plane, takes 0.60 eV without a size correction, by a calculation that rests partly on structures which only the potential relaxed.", "In the supercell the potential has 0.74 eV for the saddle that limits its own easiest path, and on the same structures, with no atom moved, a second potential, PET-OMat, has 0.75 eV.", "The search follows a limited number of forms and hops, and can miss a lower path. Of 26 candidate hops, 20 were followed to a saddle, and 12 of those proved to be several hops in a row."]}, "run_times": {"this_property": ["The learned potential PET-MAD, relaxations and nudged elastic bands for a vacancy's hops (98 atoms, at least 20 paths, minima and saddles relaxed again with 197 atoms): 64 min on 16 vCPUs (Intel Xeon).", "The learned potential PET-MAD, finite-difference Hessian to precondition DFT's steps, 3 runs (98 atoms): 76 to 87 s each on 4 vCPUs (Intel Xeon), summing to 4.1 min.", "r²SCAN single point, 7 runs (98 atoms, 1 k-point, charged cell): 1.9 to 2.2 min each on 4 vCPUs (AMD EPYC), summing to 15 min.", "Together these used 18 vCPU-hours."]}}